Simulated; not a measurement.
{"property": "binding energies and charge levels of a defect pair", "host": "β-Ga₂O₃", "formula": "Ga2O3", "space_group": "C2/m", "defect": "Si on a site of Ga next to Zn on a site of Ga", "symbol": "Si_Ga–Zn_Ga", "method": "The defects' values and the gaps are calculated by DFT, and not measured. The main ones are the hybrid HSE06's, with PBE0's and r²SCAN's beside them where those were obtained. The program is the DFT code, a plane-wave PAW code, at 420 eV, with one mean-value k-point in each supercell. In every functional the cell is held at r²SCAN's lattice, and the host's sites and the distances between them are r²SCAN's. At each charge r²SCAN relaxed many starts in the small cell (sites, bonds made or broken, spins and random moves), and the best of those in the main cell. HSE06 then relaxed the best few at the charges that might be stable, with further starts where a carrier might settle on one atom. PBE0, whose gap is wider, relaxed HSE06's lowest states again. Charged cells have Kumagai and Oba's correction (Phys. Rev. B 89, 195205), by our own code, with the static permittivity. Band edges are the perfect crystal's in the same functional, a hybrid's from a coarse mesh plus r²SCAN's change to a fine one, and they aren't shifted to the measured gap. As a check of the size, r²SCAN's lowest structures were relaxed again in the large cell. There is no spin–orbit coupling, dispersion term or vibrational energy. Each run's spin is collinear and fixed. Open shells with no net spin were tried only on dangling bonds in a covalent crystal, or where some moments had turned over by themselves. Holes on separate anions were mostly tried only with parallel spins, so their net spin is undecided.", "known_error": "Against 60 measured levels of pairs, most of them in Si and none a deep one in an oxide, this method's HSE06 missed by 0.09 eV on average and by at most 0.42, so close levels or spins may be in the wrong order, and 14 of the 60 came out metastable or at or beyond a band's edge. Against 18 measured binding energies HSE06 missed by 0.21 eV on average and by at most 0.74, nearly always binding too strongly. Other functionals' values weren't checked against measurements. Levels in wide-gap oxides and nitrides are probably less sure, since they move with the share of exact exchange. The large cell moved about 95% of r²SCAN's levels and bindings by 0.09 eV or less, though it tends to move a layered host's further. Searching 61 defects again, with three times the random moves, found a lower state in HSE06 for 5 of them, by 0.2 to 0.5 eV, and at 7 of 183 stable charges.", "definitions": "The two parts are nearest neighbours of their kinds of site, and an interstitial lies beside its partner or on an atom beside it. A binding energy is the separate parts' energy less the pair's, so it's positive where they attract. At a fixed charge the parts share it in the cheapest way that their counted states allow, which may leave a hole (h⁺) or an electron (e⁻) to the crystal. At a given Fermi level each has its own stable charge, and electrons come and go at that level. A neutral defect is the lowest of its neutral state and its charged ones with their carriers given to the crystal, at the band's edge or self-trapped. Each charge has the lowest sites, shape and spin that were found for it, so a level may join states on unlike sites. Levels are thermodynamic. Stable charges, structures and unlabelled values are HSE06's. A level at or just beyond an edge is of a localised state, and may lie inside the real gap, above all where HSE06's is too narrow. Another functional's values are for the same charges, from its own valence band, and may lie outside its own gap. They're left out where no such state was obtained in it, or its lowest isn't counted. A state isn't counted if a carrier has over 30% of its weight spread on the far half of the atoms, so shallow, hydrogen-like levels are missing, and such a donor or acceptor shows as charged across the gap. Nor is one in which the host breaks down at an extreme charge, by joining its anions with more holes than the parts bring or by further atoms leaving their sites, though most that have a milder charge's shape do count, as do most pairs with v_O at +2. Such states weren't searched in full. A state's energy is its cell's less the perfect cell's, with its electrons exchanged at the valence band's top and no reservoir for its atoms. Its nearest atoms are in Å from its middle. An atom's moment is the spin in its share of the cell, which can be a neighbour's dangling bond's. A small v is a vacancy.", "band_gap_eV": {"HSE06": 4.18, "PBE0": 4.9, "r2SCAN": 3.03}, "binding_energies": {"at_fixed_charge": [{"reaction": "Si_Ga(+1) + Zn_Ga(0) → Si_Ga–Zn_Ga(+1)", "binding_eV": {"HSE06": 0.29, "PBE0": 0.28, "r2SCAN": 0.25, "r2SCAN_in_the_large_cell": 0.25}}, {"reaction": "Si_Ga(+1) + Zn_Ga(-1) → Si_Ga–Zn_Ga(0)", "binding_eV": {"HSE06": 0.55, "PBE0": 0.54, "r2SCAN": 0.56, "r2SCAN_in_the_large_cell": 0.55}}], "by_fermi_level_in_HSE06": [{"fermi_level": "the host's own trapped hole's", "reaction": "Si_Ga(+1) + Zn_Ga(+1) + e⁻ → Si_Ga–Zn_Ga(+1)", "binding_eV": {"HSE06": -0.14}}, {"fermi_level": "mid-gap", "reaction": "Si_Ga(+1) + Zn_Ga(-1) → Si_Ga–Zn_Ga(0)", "binding_eV": {"HSE06": 0.55}}, {"fermi_level": "the conduction band's bottom", "reaction": "Si_Ga(+1) + Zn_Ga(-1) → Si_Ga–Zn_Ga(0)", "binding_eV": {"HSE06": 0.55}}], "between_neutral_defects_in_HSE06": {"binding_eV": {"HSE06": 3.75}, "with_their_carriers_in_the_crystal": ["Si_Ga(+1)"]}, "further_apart_in_r2SCAN": {"charge": 0, "about": "Some pairings beyond nearest neighbours, on the nearest pair's kinds of site, each relaxed once at its spin, with no search. A negative energy means that it's bound more strongly.", "pairings": [{"sites_apart_Å": 4.34, "energy_above_the_nearest_pair_eV": {"r2SCAN": 0.3}}]}}, "stable_charges_in_HSE06": [1, 0], "charge_transition_levels": [{"transition": "(+1/0)", "above_valence_band_eV": {"HSE06": 0.72, "PBE0": 1.1, "r2SCAN": 0.08, "r2SCAN_in_the_large_cell": 0.1}, "below_conduction_band_in_HSE06_eV": 3.47}], "parts_alone": {"Si_Ga": {"stable_charges_in_HSE06": [1], "charge_transition_levels": []}, "Zn_Ga": {"stable_charges_in_HSE06": [1, 0, -1], "charge_transition_levels": [{"transition": "(+1/0)", "above_valence_band_eV": {"HSE06": 0.67, "PBE0": 1.05, "r2SCAN": -0.02, "r2SCAN_in_the_large_cell": -0.01}, "below_conduction_band_in_HSE06_eV": 3.51}, {"transition": "(0/-1)", "above_valence_band_eV": {"HSE06": 0.98, "PBE0": 1.36, "r2SCAN": 0.4, "r2SCAN_in_the_large_cell": 0.41}, "below_conduction_band_in_HSE06_eV": 3.21}]}}, "states": [{"method": "HSE06", "charge": 1, "stable_for_fermi_levels_eV": [0.0, 0.72], "net_spin_μB": 1, "structure": "One Si lies on a 4-fold site of Ga, with 4 O at 1.62 to 1.66 Å. One Zn lies on a 4-fold site of Ga, with 4 O at 1.87 to 2.03 Å. Those two atoms are 2.95 Å apart. Its largest moments, in μB, are 0.72 on O and 0.22 on O.", "energy_eV": {"HSE06": 3609.532}, "of_which_Kumagai_Oba_correction_eV": 0.082, "nearest_atoms": ["Si 0.07 1.47 0.00", "Zn -0.07 -1.47 0.00", "O 0.99 0.17 0.28", "O -0.37 1.46 -1.59", "O 0.94 2.85 0.25", "O -1.18 1.48 1.10", "O -0.42 -1.59 -1.83", "O -1.38 -1.58 1.39", "O 1.00 -3.13 0.48", "O 0.50 -3.12 2.83"], "next_state_found": {"method": "HSE06", "higher_by_eV": {"HSE06": 0.05}, "net_spin_μB": 1, "structure": "One Si lies on a 4-fold site of Ga, with 4 O at 1.62 to 1.66 Å. One Zn lies on a 4-fold site of Ga, with 4 O at 1.89 to 2.01 Å. Those two atoms are 3.01 Å apart. Its largest moments, in μB, are 0.87 on O."}}, {"method": "HSE06", "charge": 0, "stable_for_fermi_levels_eV": [0.72, 4.18], "net_spin_μB": 0, "structure": "One Si lies on a 4-fold site of Ga, with 4 O at 1.62 to 1.66 Å. One Zn lies on a 4-fold site of Ga, with 4 O at 1.91 to 1.99 Å. Those two atoms are 3.01 Å apart.", "energy_eV": {"HSE06": 3610.251}, "of_which_Kumagai_Oba_correction_eV": 0, "nearest_atoms": ["Si 0.02 -1.50 -0.01", "Zn -0.02 1.50 0.01", "O 0.95 -0.21 0.28", "O -0.41 -1.51 -1.60", "O 0.89 -2.89 0.24", "O -1.22 -1.52 1.09", "O -0.49 1.54 -1.84", "O 1.02 3.09 0.33", "O -1.40 1.54 1.39"], "next_state_found": {"method": "HSE06", "higher_by_eV": {"HSE06": 0.04}, "net_spin_μB": 0, "structure": "One Zn lies on a 6-fold site of Ga, with 6 O at 2.00 to 2.19 Å. One Si lies on a 4-fold site of Ga, with 4 O at 1.62 to 1.66 Å. Those two atoms are 3.37 Å apart."}}], "search": {"charges_tried": [-2, -1, 0, 1, 2], "r2SCAN_relaxations_in_the_small_cell": 345, "r2SCAN_relaxations_in_the_main_cell": 18, "HSE06_relaxations": 13}, "host_crystal": {"lattice": "relaxed in r²SCAN", "primitive_cell_Å": ["0.0000 3.0389 0.0000", "-1.3883 0.0000 5.6397", "6.1273 -1.5195 0.0024"], "atoms_Å": ["Ga 0.7000 0.0000 1.6630", "Ga 4.0390 1.5195 3.9792", "Ga 3.9246 0.0000 1.0480", "Ga 0.8144 1.5195 4.5941", "O 1.1667 0.0000 3.4363", "O 3.5723 1.5195 2.2059", "O 2.0360 0.0000 0.3591", "O 2.7030 1.5195 5.2830", "O 5.0319 0.0000 4.2674", "O -0.2929 1.5195 1.3748"], "static_permittivity_in_r2SCAN_xx_yy_zz": [10.2, 10.4, 12.2], "supercells": {"small": {"atoms": 80, "nearest_image_Å": 9.5}, "main": {"atoms": 170, "nearest_image_Å": 12.6, "matrix": [[-2, -2, -1], [-4, 1, 0], [1, -1, -2]], "k_point": [0.23, -0.188, -0.083]}, "large": {"atoms": 340, "nearest_image_Å": 16.3}}}, "notes_on_the_results": {"notes_with_values_in_HSE06_unless_they_name_another_method": ["In HSE06 the host traps a hole by itself, 0.24 eV from the band's edge, so a further one that a defect holds no more than 0.05 eV deeper isn't counted."]}, "run_times": ["search of many r²SCAN relaxations, four at a time, in the small cell, 8 runs (80 atoms): 762 to 1,739 s each on 16 vCPUs (AMD EPYC).", "r²SCAN relaxation, in the main cell, 20 runs: 52 to 236 s each on 8 vCPUs (AMD EPYC).", "HSE06 band edges, in the primitive cell (10 atoms): 16 s on 32 vCPUs (AMD EPYC).", "r²SCAN band edges, in the primitive cell, 2 runs (10 atoms): 4 to 44 s each on 32 vCPUs (AMD EPYC).", "HSE06 relaxation, in the main cell, 14 runs: 7 to 20 s each on one H100.", "r²SCAN relaxation, in the large cell: 58 s on 32 vCPUs (AMD EPYC).", "r²SCAN relaxation, in the large cell, 3 runs: 6 to 14 s each on one H100.", "PBE0 relaxation, in the main cell, 4 runs: 6 to 14 s each on one H100.", "PBE0 band edges, in the primitive cell (10 atoms): 13 s on 32 vCPUs (AMD EPYC)."]}